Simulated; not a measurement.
{"formula": "MgZnSe2", "space_group": "Cm", "property": "electronic permittivity and Born charges", "method": {"name": "HSE06 perturbation theory, with the ions held, on the structure from r²SCAN+rVV10", "program": "dft", "known_error": "In our tests of HSE06 on 19 crystals without moments, the electronic permittivity was typically 2% from the measured one, and at worst 35% too low."}, "notes": ["Those differ slightly, which adds to the error of any difference between the runs, and can by itself fail a check.", "The indices and the reflectance, at normal incidence, hold well below the gap and above the vibrations, and the polarisability is by Clausius and Mossotti's relation. A single permittivity is a mean over directions, and the single index and the reflectance follow from the mean electronic permittivity. The principal indices are listed lowest first, and the birefringence is their spread.", "Tensors have x along a and y in the plane of a and b, and a Born tensor is that of the atom at its site's listed position, with a row for each direction of the field. An element's sites are numbered in the structure's order.", "The structure's stability wasn't tested in HSE06.", "The remaining notes are on the crystal's structure and ground state.", "The gap in r²SCAN+rVV10 is typically 20 to 30% too narrow, by our tests."], "caution": "Some of these results are doubtful; see the notes after them.", "values": {"electronic_permittivity": 5.04, "refractive_index": 2.25, "principal_refractive_indices": [2.232, 2.247, 2.258], "birefringence": 0.026, "reflectance_below_the_gap": 0.147, "electronic_polarisability_Å3_per_formula_unit": 13.3, "electronic_permittivity_tensor": [[5.05, 0, -0.01], [0, 5.1, 0], [-0.01, 0, 4.98]], "born_charges_e": [{"site": "Mg1", "mean": 1.92, "tensor": [[1.91, 0, -0.08], [0, 1.81, 0], [0.14, 0, 2.06]]}, {"site": "Mg2", "mean": 1.93, "tensor": [[1.89, 0, 0.16], [0, 1.82, 0], [-0.04, 0, 2.07]]}, {"site": "Zn1", "mean": 2.03, "tensor": [[2.04, 0, 0.08], [0, 2.16, 0], [-0.12, 0, 1.89]]}, {"site": "Zn2", "mean": 2.02, "tensor": [[2.06, 0, -0.17], [0, 2.14, 0], [0.02, 0, 1.86]]}, {"site": "Se1", "mean": -2.01, "tensor": [[-1.83, 0, -0.01], [0, -2.2, 0], [-0.08, 0, -1.99]]}, {"site": "Se2", "mean": -1.96, "tensor": [[-1.94, 0, 0.03], [0, -1.81, 0], [0.05, 0, -2.14]]}, {"site": "Se3", "mean": -1.95, "tensor": [[-2.13, 0, 0.01], [0, -1.76, 0], [0.09, 0, -1.95]]}, {"site": "Se4", "mean": -1.98, "tensor": [[-1.99, 0, -0.02], [0, -2.14, 0], [-0.05, 0, -1.81]]}]}, "structure": {"cell": {"a": 13.558, "b": 4.078, "c": 7.106, "beta": 99.82}, "sites": [["Mg", "2a", 0, 0, 0], ["Mg", "2a", 0.2461, 0, 0.7402], ["Zn", "2a", 0.4944, 0, 0.492], ["Zn", "2a", 0.7483, 0, 0.2495], ["Se", "2a", 0.1913, 0, 0.0683], ["Se", "2a", 0.4371, 0, 0.8005], ["Se", "2a", 0.6781, 0, 0.5452], ["Se", "2a", 0.932, 0, 0.3161]], "relaxed_in": "r²SCAN+rVV10", "starting_structure": "a calculated one from the Alexandria database"}, "ground_state": {"method": "r²SCAN+rVV10", "program": "dft", "energy_above_hull_meV_per_atom": 26, "magnetic_order": "none"}, "notes_on_the_results": {"notes": ["The field's k-mesh was a little too coarse. So HSE06's response is corrected by two thirds of the change that r²SCAN shows from that mesh to a converged one, since HSE06's electronic permittivity changed by about that share in our tests. Uncorrected, the mean electronic permittivity is 4.93."]}, "run_times": {"this_property": ["HSE06 single point (8 atoms, 24 k-points): 20 s on 16 vCPUs (AMD EPYC).", "HSE06 DFPT permittivity and Born charges with their ground state (8 atoms, 24 k-points): 9.2 min on 16 vCPUs (AMD EPYC).", "r²SCAN DFPT permittivity and Born charges with their ground state (8 atoms, 24 k-points): 1.8 min on 4 vCPUs (AMD EPYC).", "r²SCAN DFPT permittivity and Born charges with their ground state (8 atoms, 80 k-points, 80-point k-mesh for the density and further k-points of its own for the field's response): 27 s on 16 vCPUs (AMD EPYC).", "Together these used 2.8 vCPU-hours."]}}